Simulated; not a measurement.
{"series": "A free film of polar orthorhombic (Pca2₁) Hf0.5Zr0.5O2 with (001) faces, 8 layers of cations thick, bare", "what_changes": "the strain", "about": "These values are gathered from the members' own records, and the series may have further members that aren't given here. A pair of members is compared in the methods that have both. The methods disagree on it if two put it in opposite orders, each by more than any stated margin, and it's otherwise too close to tell if one is within that margin. Signs are counted likewise. A percentage is null where the mean size is within the margin. Agreement between methods doesn't show that they're right.", "quantities": [{"quantity": "the film's energy over the compound's usual crystal, in meV per cation", "methods_and_checks": ["Single points, in VASP unless another code is named, on r²SCAN+rVV10 structures that the learned potential PET-MAD searched, at 0 K with static nuclei. One-shot HSE06 is HSE06's energy and levels on r²SCAN+rVV10's orbitals, without self-consistency. r²SCAN+rVV10's bare surface energies, as means over Wulff shapes, against 17 measured on oxides, nearly all by calorimetry on powders: 28% off on average (our mark is 25%), and 7 are too large in size; the changes between them are 79% off (mark 50%), and 37 of 49 go the right way. This missed our marks. The measurements disagree too: monoclinic ZrO2 has 3.45 J/m² by its heat of solution (Radha et al., 2009), and 1.93 by that of adsorbing water (Drazin and Castro, 2015). r²SCAN+rVV10's shifts of the outer atoms, against 18 from diffraction on TiO2, Al2O3, MgO and ZnO: 64% off on average (our mark is 40%), and 12 are too large in size; 16 of 18 have the right sign. This missed our marks. A search with twice the effort, from another seed, found a lower form, by over 0.02 J/m², in 0 of 40 bare films that keep their phase. The largest gain was 0.00 J/m², or 0% of their mean surface energy. The records give the forms so found, but a film with no such start may have missed as much."], "members": [{"member": "at its crystal's own lattice", "note": "It has left its phase, as it was cut, and its middle fits the monoclinic (P2₁/c) crystal.", "r²SCAN+rVV10": 408.8, "r²SCAN": 357.2, "PBEsol": 343.2, "LDA": 398.9, "one-shot HSE06": 329.4, "HSE06": 328.8}, {"member": "with its lattice free", "note": "It has left its phase, as it was cut. DFT relaxed no start in that phase.", "r²SCAN+rVV10": 322.1, "r²SCAN": 273.2, "PBEsol": 255.8, "LDA": 308.6, "one-shot HSE06": 241.3, "HSE06": 240.6}], "agreement": {"margin": 3.0, "all methods": {"on_each_member's_sign": {"agree": 2, "disagree": 0}, "on_each_pair's_order": {"agree": 1, "disagree": 0}}, "r²SCAN against r²SCAN+rVV10": {"on_each_member's_sign": {"agree": 2, "disagree": 0}, "on_each_pair's_order": {"agree": 1, "disagree": 0}, "mean_difference": -50.3, "mean_absolute_difference_as_percent_of_the_mean_size": 13.8, "mean_absolute_difference_in_changes_between_members_as_percent_of_their_mean_size": 3.1}, "PBEsol against r²SCAN+rVV10": {"on_each_member's_sign": {"agree": 2, "disagree": 0}, "on_each_pair's_order": {"agree": 1, "disagree": 0}, "mean_difference": -66.0, "mean_absolute_difference_as_percent_of_the_mean_size": 18.0, "mean_absolute_difference_in_changes_between_members_as_percent_of_their_mean_size": 0.8}, "LDA against r²SCAN+rVV10": {"on_each_member's_sign": {"agree": 2, "disagree": 0}, "on_each_pair's_order": {"agree": 1, "disagree": 0}, "mean_difference": -11.7, "mean_absolute_difference_as_percent_of_the_mean_size": 3.2, "mean_absolute_difference_in_changes_between_members_as_percent_of_their_mean_size": 4.2}, "one-shot HSE06 against r²SCAN+rVV10": {"on_each_member's_sign": {"agree": 2, "disagree": 0}, "on_each_pair's_order": {"agree": 1, "disagree": 0}, "mean_difference": -80.1, "mean_absolute_difference_as_percent_of_the_mean_size": 21.9, "mean_absolute_difference_in_changes_between_members_as_percent_of_their_mean_size": 1.6}, "HSE06 against r²SCAN+rVV10": {"on_each_member's_sign": {"agree": 2, "disagree": 0}, "on_each_pair's_order": {"agree": 1, "disagree": 0}, "mean_difference": -80.8, "mean_absolute_difference_as_percent_of_the_mean_size": 22.1, "mean_absolute_difference_in_changes_between_members_as_percent_of_their_mean_size": 1.7}}}, {"quantity": "the film's gap, in eV", "methods_and_checks": ["Single points, in VASP unless another code is named, on r²SCAN+rVV10 structures that the learned potential PET-MAD searched, at 0 K with static nuclei. One-shot HSE06 is HSE06's energy and levels on r²SCAN+rVV10's orbitals, without self-consistency. The crystals' ionisation energies in HSE06, one-shot or self-consistent, against 9 from photoemission on oxides and GaN: 7% off on average (our mark is 10%), and 3 are too large in size; the changes between them are 71% off (mark 50%), and 24 of 27 go the right way. This missed our marks. A search with twice the effort, from another seed, found a lower form, by over 0.02 J/m², in 0 of 40 bare films that keep their phase. The largest gain was 0.00 J/m², or 0% of their mean surface energy. The records give the forms so found, but a film with no such start may have missed as much. One-shot gaps are wider than self-consistent ones by 10% in TiO2, 32% in CeO2, and within 5% of them in our other compounds that had both."], "members": [{"member": "at its crystal's own lattice", "note": "It has left its phase, as it was cut, and its middle fits the monoclinic (P2₁/c) crystal.", "r²SCAN+rVV10": 4.06, "one-shot HSE06": 5.27, "HSE06": 5.14}, {"member": "with its lattice free", "note": "It has left its phase, as it was cut. DFT relaxed no start in that phase.", "r²SCAN+rVV10": 4.76, "one-shot HSE06": 6.03, "HSE06": 5.91}], "agreement": {"margin": 0.05, "all methods": {"on_each_member's_sign": {"agree": 2, "disagree": 0}, "on_each_pair's_order": {"agree": 1, "disagree": 0}}, "one-shot HSE06 against r²SCAN+rVV10": {"on_each_member's_sign": {"agree": 2, "disagree": 0}, "on_each_pair's_order": {"agree": 1, "disagree": 0}, "mean_difference": 1.24, "mean_absolute_difference_as_percent_of_the_mean_size": 28.1, "mean_absolute_difference_in_changes_between_members_as_percent_of_their_mean_size": 8.6}, "HSE06 against r²SCAN+rVV10": {"on_each_member's_sign": {"agree": 2, "disagree": 0}, "on_each_pair's_order": {"agree": 1, "disagree": 0}, "mean_difference": 1.12, "mean_absolute_difference_as_percent_of_the_mean_size": 25.3, "mean_absolute_difference_in_changes_between_members_as_percent_of_their_mean_size": 10.0}}}, {"quantity": "the vacuum's level beside the polarisation's negative face, over that beside its positive one, in eV", "methods_and_checks": ["Single points, in VASP unless another code is named, on r²SCAN+rVV10 structures that the learned potential PET-MAD searched, at 0 K with static nuclei. One-shot HSE06 is HSE06's energy and levels on r²SCAN+rVV10's orbitals, without self-consistency. It hasn't been checked against measurements. A search with twice the effort, from another seed, found a lower form, by over 0.02 J/m², in 0 of 40 bare films that keep their phase. The largest gain was 0.00 J/m², or 0% of their mean surface energy. The records give the forms so found, but a film with no such start may have missed as much."], "members": [{"member": "at its crystal's own lattice", "note": "It has left its phase, as it was cut, and its middle fits the monoclinic (P2₁/c) crystal.", "r²SCAN+rVV10": 0.0, "r²SCAN": 0.0, "PBEsol": 0.0, "LDA": 0.0}, {"member": "with its lattice free", "note": "It has left its phase, as it was cut. DFT relaxed no start in that phase.", "r²SCAN+rVV10": -0.01, "r²SCAN": -0.01, "PBEsol": -0.01, "LDA": -0.01}], "agreement": {"margin": 0.05, "all methods": {"on_each_member's_sign": {"agree": 0, "disagree": 0, "too_close_to_tell": 2}, "on_each_pair's_order": {"agree": 0, "disagree": 0, "too_close_to_tell": 1}}, "r²SCAN against r²SCAN+rVV10": {"on_each_member's_sign": {"agree": 0, "disagree": 0, "too_close_to_tell": 2}, "on_each_pair's_order": {"agree": 0, "disagree": 0, "too_close_to_tell": 1}, "mean_difference": 0.0, "mean_absolute_difference_as_percent_of_the_mean_size": null, "mean_absolute_difference_in_changes_between_members_as_percent_of_their_mean_size": null}, "PBEsol against r²SCAN+rVV10": {"on_each_member's_sign": {"agree": 0, "disagree": 0, "too_close_to_tell": 2}, "on_each_pair's_order": {"agree": 0, "disagree": 0, "too_close_to_tell": 1}, "mean_difference": 0.0, "mean_absolute_difference_as_percent_of_the_mean_size": null, "mean_absolute_difference_in_changes_between_members_as_percent_of_their_mean_size": null}, "LDA against r²SCAN+rVV10": {"on_each_member's_sign": {"agree": 0, "disagree": 0, "too_close_to_tell": 2}, "on_each_pair's_order": {"agree": 0, "disagree": 0, "too_close_to_tell": 1}, "mean_difference": 0.0, "mean_absolute_difference_as_percent_of_the_mean_size": null, "mean_absolute_difference_in_changes_between_members_as_percent_of_their_mean_size": null}}}]}